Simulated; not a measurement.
{"formula": "SnAs2O4", "space_group": "P2_1/c", "property": "electric field gradients and quadrupole couplings", "method": {"name": "r²SCAN", "program": "dft", "known_error": "In our tests on 74 crystals, 83 quadrupole couplings of various elements lay typically 10% from the measured ones, and within 25% four times in five, though small ones can be far off."}, "notes": ["The gradients are for atoms at rest. Vzz is the tensor's principal value of largest size. A coupling is the size of eQVzz/h, for the isotope's tabulated quadrupole moment Q (Stone, IAEA, INDC(NDS)-0833, 2021). A site's number counts its element's sites in the structure's order.", "Spin–orbit coupling is left out, which can move the gradients at and beside Sn. In our tests it moved some heavy elements' by next to nothing, and Bi's in Bi₂Se₃ by over half.", "The remaining notes are on the crystal's structure and ground state.", "The gap in r²SCAN is typically 20 to 30% too narrow, by our tests."], "values": {"sites": {"Sn": {"Vzz_1e21_V_per_m2": -22.9, "asymmetry": 0.29}, "As1": {"Vzz_1e21_V_per_m2": -27.7, "asymmetry": 0.31, "Vzz_axis": "at 54° to its shortest bond (to O)", "isotope": "75As", "quadrupole_coupling_size_MHz": 208, "highest_NQR_line_MHz": 106}, "As2": {"Vzz_1e21_V_per_m2": -27.4, "asymmetry": 0.11, "Vzz_axis": "at 50° to its shortest bond (to O)", "isotope": "75As", "quadrupole_coupling_size_MHz": 206, "highest_NQR_line_MHz": 103}, "O1": {"Vzz_1e21_V_per_m2": 9.5, "asymmetry": 0.64, "isotope": "17O", "quadrupole_coupling_size_MHz": 5.88, "highest_NQR_line_MHz": 1.65}, "O2": {"Vzz_1e21_V_per_m2": 9.32, "asymmetry": 0.68, "isotope": "17O", "quadrupole_coupling_size_MHz": 5.77, "highest_NQR_line_MHz": 1.61}, "O3": {"Vzz_1e21_V_per_m2": 11.4, "asymmetry": 0.7, "isotope": "17O", "quadrupole_coupling_size_MHz": 7.04, "highest_NQR_line_MHz": 1.96}, "O4": {"Vzz_1e21_V_per_m2": 11.4, "asymmetry": 0.59, "isotope": "17O", "quadrupole_coupling_size_MHz": 7.08, "highest_NQR_line_MHz": 2.0}}}, "structure": {"cell": {"a": 7.123, "b": 11.925, "c": 6.046, "beta": 112.58}, "sites": [["Sn", "4e", 0.0084, 0.1614, 0.0778], ["As", "4e", 0.2905, 0.0875, 0.7112], ["As", "4e", 0.3767, 0.643, 0.0085], ["O", "4e", 0.1753, 0.1977, 0.5116], ["O", "4e", 0.1785, 0.7276, 0.8163], ["O", "4e", 0.2149, 0.524, 0.9913], ["O", "4e", 0.4504, 0.5988, 0.7655]], "relaxed_in": "r²SCAN", "starting_structure": "a guess, made by putting other elements into another crystal's structure, and relaxing or resizing it with learned potentials"}, "ground_state": {"method": "r²SCAN", "program": "dft", "energy_above_hull_meV_per_atom": 93, "magnetic_order": "none"}, "notes_on_the_results": {"notes": ["By Löwdin's projections, As1's p orbital along the axis of Vzz holds 1.01 electrons, and the two across it 0.58 each on average; As2's p orbital along the axis of Vzz holds 0.99 electrons, and the two across it 0.59 each on average. These counts move charge from anions to cations, so they compare only between sites with like neighbours, and to about 0.03 electron. In our tests such counts followed large changes of a gradient, but not always those of about 10%."]}, "run_times": {"this_property": ["r²SCAN single point with electric field gradients (28 atoms, 90 k-points): 18 s on 16 vCPUs (AMD EPYC).", "r²SCAN single point (28 atoms, 90 k-points): 28 s on 16 vCPUs (AMD EPYC).", "Together these used 12 vCPU-minutes."]}}